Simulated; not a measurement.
{"series": "Permittivity and gap: rock-salt MgO with n times 1 Be for Mg, with its cations in a quasi-random order, as a (111) film at −2% biaxial strain", "what_changes": "the share", "about": "These values are gathered from the members' own records, and the series may have further members that aren't given here. A pair of members is compared in the methods that have both. The methods disagree on it if two put it in opposite orders, each by more than any stated margin, and it's otherwise too close to tell if one is within that margin. Signs are counted likewise. A percentage is null where the mean size is within the margin. Agreement between methods doesn't show that they're right.", "quantities": [{"quantity": "1000 over the static permittivity normal to the film", "methods_and_checks": [{"for": ["n = 0"], "about": "DFT in VASP at 0 K, in small ordered cells, from structures that the learned potential PET-MAD proposed. Each functional has its own relaxations. Of the checks against measurements that bear on such cells, r²SCAN+rVV10 passed 2 and missed 1, as the members' records say. Measured films of about Mg₁₃Be₃O₁₆ have a permittivity of 18 (Lee and others), nearly twice MgO's, which this method misses: r²SCAN+rVV10 gives about 9.6, against MgO's 9.5."}, {"for": ["n = 1 in 16 formula units, Mg₁₅BeO₁₆", "n = 2 in 16 formula units, Mg₁₄Be₂O₁₆", "n = 4 in 16 formula units, Mg₁₂Be₄O₁₆"], "about": "DFT in VASP at 0 K, in small ordered cells, from structures that the learned potential PET-MAD proposed. Each functional has its own relaxations. Of the checks against measurements that bear on such cells, r²SCAN+rVV10 passed 2 and missed 2, as the members' records say. It missed the check of changes with doping and alloying. A doped cell is one arrangement in one shape of cell, either of which can decide the sign of a change. Measured films of about Mg₁₃Be₃O₁₆ have a permittivity of 18 (Lee and others), nearly twice MgO's, which this method misses: r²SCAN+rVV10 gives about 9.6, against MgO's 9.5."}], "members": [{"member": "n = 0", "r²SCAN+rVV10": 115.2, "PBEsol": 108.3, "LDA": 115.6}, {"member": "n = 1 in 16 formula units, Mg₁₅BeO₁₆", "note": "By formal charges, its ions' shifts give a polarisation in µC/cm² of 10.5 in r²SCAN+rVV10, 10.1 in PBEsol and 9.5 in the LDA.", "r²SCAN+rVV10": 101.2, "PBEsol": 94.1, "LDA": 97.4}, {"member": "n = 2 in 16 formula units, Mg₁₄Be₂O₁₆", "note": "By formal charges, its ions' shifts give a polarisation in µC/cm² of 17.8 in r²SCAN+rVV10, 17.1 in PBEsol and 16.5 in the LDA.", "r²SCAN+rVV10": 108.6, "PBEsol": 101.5, "LDA": 104.8}, {"member": "n = 4 in 16 formula units, Mg₁₂Be₄O₁₆", "note": "As the cell repeats, its added Be atoms form endless rows of sites under 4 Å apart. By formal charges, its ions' shifts give a polarisation in µC/cm² of 37.3 in r²SCAN+rVV10, 35.9 in PBEsol and 35.1 in the LDA. Its own record lists a doubt.", "r²SCAN+rVV10": 100.8, "PBEsol": 93.4, "LDA": 96.5}], "agreement": {"margin": 0.8, "all methods": {"on_each_member's_sign": {"agree": 4, "disagree": 0}, "on_each_pair's_order": {"agree": 5, "disagree": 0, "too_close_to_tell": 1}}, "PBEsol against r²SCAN+rVV10": {"on_each_member's_sign": {"agree": 4, "disagree": 0}, "on_each_pair's_order": {"agree": 5, "disagree": 0, "too_close_to_tell": 1}, "mean_difference": -7.12, "mean_absolute_difference_as_percent_of_the_mean_size": 6.7, "mean_absolute_difference_in_changes_between_members_as_percent_of_their_mean_size": 3.0}, "LDA against r²SCAN+rVV10": {"on_each_member's_sign": {"agree": 4, "disagree": 0}, "on_each_pair's_order": {"agree": 5, "disagree": 0, "too_close_to_tell": 1}, "mean_difference": -2.88, "mean_absolute_difference_as_percent_of_the_mean_size": 2.9, "mean_absolute_difference_in_changes_between_members_as_percent_of_their_mean_size": 27.9}}}, {"quantity": "1000 over the mean static permittivity", "methods_and_checks": [{"for": ["n = 0"], "about": "DFT in VASP at 0 K, in small ordered cells, from structures that the learned potential PET-MAD proposed. Each functional has its own relaxations. Of the checks against measurements that bear on such cells, r²SCAN+rVV10 passed 2 and missed 1, as the members' records say. Measured films of about Mg₁₃Be₃O₁₆ have a permittivity of 18 (Lee and others), nearly twice MgO's, which this method misses: r²SCAN+rVV10 gives about 9.6, against MgO's 9.5."}, {"for": ["n = 1 in 16 formula units, Mg₁₅BeO₁₆", "n = 2 in 16 formula units, Mg₁₄Be₂O₁₆", "n = 4 in 16 formula units, Mg₁₂Be₄O₁₆"], "about": "DFT in VASP at 0 K, in small ordered cells, from structures that the learned potential PET-MAD proposed. Each functional has its own relaxations. Of the checks against measurements that bear on such cells, r²SCAN+rVV10 passed 2 and missed 2, as the members' records say. It missed the check of changes with doping and alloying. A doped cell is one arrangement in one shape of cell, either of which can decide the sign of a change. Measured films of about Mg₁₃Be₃O₁₆ have a permittivity of 18 (Lee and others), nearly twice MgO's, which this method misses: r²SCAN+rVV10 gives about 9.6, against MgO's 9.5."}], "members": [{"member": "n = 0", "r²SCAN+rVV10": 115.8, "PBEsol": 108.7, "LDA": 115.9}, {"member": "n = 1 in 16 formula units, Mg₁₅BeO₁₆", "note": "By formal charges, its ions' shifts give a polarisation in µC/cm² of 10.5 in r²SCAN+rVV10, 10.1 in PBEsol and 9.5 in the LDA.", "r²SCAN+rVV10": 107.6, "PBEsol": 100.6, "LDA": 104.9}, {"member": "n = 2 in 16 formula units, Mg₁₄Be₂O₁₆", "note": "By formal charges, its ions' shifts give a polarisation in µC/cm² of 17.8 in r²SCAN+rVV10, 17.1 in PBEsol and 16.5 in the LDA.", "r²SCAN+rVV10": 105.4, "PBEsol": 98.0, "LDA": 100.8}, {"member": "n = 4 in 16 formula units, Mg₁₂Be₄O₁₆", "note": "As the cell repeats, its added Be atoms form endless rows of sites under 4 Å apart. By formal charges, its ions' shifts give a polarisation in µC/cm² of 37.3 in r²SCAN+rVV10, 35.9 in PBEsol and 35.1 in the LDA. Its own record lists a doubt.", "r²SCAN+rVV10": 105.7, "PBEsol": 98.2, "LDA": 101.6}], "agreement": {"margin": 0.8, "all methods": {"on_each_member's_sign": {"agree": 4, "disagree": 0}, "on_each_pair's_order": {"agree": 5, "disagree": 0, "too_close_to_tell": 1}}, "PBEsol against r²SCAN+rVV10": {"on_each_member's_sign": {"agree": 4, "disagree": 0}, "on_each_pair's_order": {"agree": 5, "disagree": 0, "too_close_to_tell": 1}, "mean_difference": -7.25, "mean_absolute_difference_as_percent_of_the_mean_size": 6.7, "mean_absolute_difference_in_changes_between_members_as_percent_of_their_mean_size": 5.4}, "LDA against r²SCAN+rVV10": {"on_each_member's_sign": {"agree": 4, "disagree": 0}, "on_each_pair's_order": {"agree": 5, "disagree": 0, "too_close_to_tell": 1}, "mean_difference": -2.82, "mean_absolute_difference_as_percent_of_the_mean_size": 2.6, "mean_absolute_difference_in_changes_between_members_as_percent_of_their_mean_size": 46.8}}}, {"quantity": "the permittivity between fields of ±1 MV/cm normal to the film", "methods_and_checks": [{"for": ["n = 0"], "about": "DFT in VASP at 0 K, in small ordered cells, from structures that the learned potential PET-MAD proposed. Each functional has its own relaxations. For such cells it has no check against measurements."}, {"for": ["n = 1 in 16 formula units, Mg₁₅BeO₁₆", "n = 2 in 16 formula units, Mg₁₄Be₂O₁₆", "n = 4 in 16 formula units, Mg₁₂Be₄O₁₆"], "about": "DFT in VASP at 0 K, in small ordered cells, from structures that the learned potential PET-MAD proposed. Each functional has its own relaxations. For such cells it has no check against measurements. A doped cell is one arrangement in one shape of cell, either of which can decide the sign of a change."}], "members": [{"member": "n = 0", "r²SCAN+rVV10": 8.65, "PBEsol": 9.23, "LDA": 8.66}, {"member": "n = 1 in 16 formula units, Mg₁₅BeO₁₆", "r²SCAN+rVV10": 9.89, "PBEsol": 10.6, "LDA": 10.3}, {"member": "n = 2 in 16 formula units, Mg₁₄Be₂O₁₆", "r²SCAN+rVV10": 9.21, "PBEsol": 9.86, "LDA": 9.55}, {"member": "n = 4 in 16 formula units, Mg₁₂Be₄O₁₆", "note": "As the cell repeats, its added Be atoms form endless rows of sites under 4 Å apart. Its own record lists a doubt.", "r²SCAN+rVV10": 9.92, "PBEsol": 10.7, "LDA": 10.4}], "agreement": {"margin": 0.3, "all methods": {"on_each_member's_sign": {"agree": 4, "disagree": 0}, "on_each_pair's_order": {"agree": 5, "disagree": 0, "too_close_to_tell": 1}}, "PBEsol against r²SCAN+rVV10": {"on_each_member's_sign": {"agree": 4, "disagree": 0}, "on_each_pair's_order": {"agree": 5, "disagree": 0, "too_close_to_tell": 1}, "mean_difference": 0.68, "mean_absolute_difference_as_percent_of_the_mean_size": 7.2, "mean_absolute_difference_in_changes_between_members_as_percent_of_their_mean_size": 14.7}, "LDA against r²SCAN+rVV10": {"on_each_member's_sign": {"agree": 4, "disagree": 0}, "on_each_pair's_order": {"agree": 5, "disagree": 0, "too_close_to_tell": 1}, "mean_difference": 0.31, "mean_absolute_difference_as_percent_of_the_mean_size": 3.3, "mean_absolute_difference_in_changes_between_members_as_percent_of_their_mean_size": 33.0}}}, {"quantity": "the gap, in eV", "methods_and_checks": [{"for": ["n = 0"], "about": "DFT in VASP at 0 K, in small ordered cells, from structures that the learned potential PET-MAD proposed. Each functional has its own relaxations, but for the hybrids and any G₀W₀, which are on the r²SCAN+rVV10 structures. Of the checks against measurements that bear on such cells, HSE06 passed 1 and missed none, as the members' records say."}, {"for": ["n = 1 in 16 formula units, Mg₁₅BeO₁₆", "n = 2 in 16 formula units, Mg₁₄Be₂O₁₆", "n = 4 in 16 formula units, Mg₁₂Be₄O₁₆"], "about": "DFT in VASP at 0 K, in small ordered cells, from structures that the learned potential PET-MAD proposed. Each functional has its own relaxations, but for the hybrids and any G₀W₀, which are on the r²SCAN+rVV10 structures. Of the checks against measurements that bear on such cells, HSE06 passed 1 and missed none, as the members' records say. A doped cell is one arrangement in one shape of cell, either of which can decide the sign of a change."}], "members": [{"member": "n = 0", "r²SCAN+rVV10": 6.01, "PBEsol": 4.89, "LDA": 5.29, "HSE06": 6.95, "dielectric-dependent hybrid": 8.44}, {"member": "n = 1 in 16 formula units, Mg₁₅BeO₁₆", "r²SCAN+rVV10": 5.81, "PBEsol": 4.73, "LDA": 5.15, "HSE06": 6.75, "dielectric-dependent hybrid": 8.19}, {"member": "n = 2 in 16 formula units, Mg₁₄Be₂O₁₆", "r²SCAN+rVV10": 5.79, "PBEsol": 4.73, "LDA": 5.14, "HSE06": 6.73, "dielectric-dependent hybrid": 8.17}, {"member": "n = 4 in 16 formula units, Mg₁₂Be₄O₁₆", "note": "As the cell repeats, its added Be atoms form endless rows of sites under 4 Å apart. Its own record lists a doubt.", "r²SCAN+rVV10": 5.56, "PBEsol": 4.56, "LDA": 4.94, "HSE06": 6.54, "dielectric-dependent hybrid": 7.97}], "agreement": {"margin": 0.02, "all methods": {"on_each_member's_sign": {"agree": 4, "disagree": 0}, "on_each_pair's_order": {"agree": 5, "disagree": 0, "too_close_to_tell": 1}}, "PBEsol against r²SCAN+rVV10": {"on_each_member's_sign": {"agree": 4, "disagree": 0}, "on_each_pair's_order": {"agree": 5, "disagree": 0, "too_close_to_tell": 1}, "mean_difference": -1.06, "mean_absolute_difference_as_percent_of_the_mean_size": 18.4, "mean_absolute_difference_in_changes_between_members_as_percent_of_their_mean_size": 27.7}, "LDA against r²SCAN+rVV10": {"on_each_member's_sign": {"agree": 4, "disagree": 0}, "on_each_pair's_order": {"agree": 5, "disagree": 0, "too_close_to_tell": 1}, "mean_difference": -0.662, "mean_absolute_difference_as_percent_of_the_mean_size": 11.4, "mean_absolute_difference_in_changes_between_members_as_percent_of_their_mean_size": 22.6}, "HSE06 against r²SCAN+rVV10": {"on_each_member's_sign": {"agree": 4, "disagree": 0}, "on_each_pair's_order": {"agree": 5, "disagree": 0, "too_close_to_tell": 1}, "mean_difference": 0.95, "mean_absolute_difference_as_percent_of_the_mean_size": 16.4, "mean_absolute_difference_in_changes_between_members_as_percent_of_their_mean_size": 8.8}, "dielectric-dependent hybrid against r²SCAN+rVV10": {"on_each_member's_sign": {"agree": 4, "disagree": 0}, "on_each_pair's_order": {"agree": 5, "disagree": 0, "too_close_to_tell": 1}, "mean_difference": 2.4, "mean_absolute_difference_as_percent_of_the_mean_size": 41.4, "mean_absolute_difference_in_changes_between_members_as_percent_of_their_mean_size": 13.1}}}]}